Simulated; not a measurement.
{"formula": "Dy2RuB6", "space_group": "Pbam", "property": "surface energy and work function", "of": {"face": "(1 0 0)", "terminations": ["Dy (out of DyB), with B at 0.37 Å and DyB at 1.01 Å beneath it as cut", "B, with B (out of DyB) at 0.64 Å and B at 1.16 Å beneath it as cut"]}, "method": {"name": "r²SCAN on a slab", "program": "our DFT code", "known_error": "In our r²SCAN tests, work functions were 0.2 eV too low on average and up to 0.7 (37 faces of 16 crystals), and five elements' mean surface energies within 21% of measurement; compounds' are untested."}, "notes": ["The surface stress is rough: in our test on one face of a metal, it went from 0.8 to 1.9 N/m with the mesh and the thickness.", "The cut isn't flat, but goes round some atoms.", "The cut breaks 47.6 Dy–B (2.60 to 2.80 Å), 9.5 Dy–Ru (2.85 to 3.07 Å), 7.1 B–B (1.84 to 1.87 Å) and 7.1 Dy–Dy (3.46 to 3.49 Å) bonds per nm², for the two new faces together.", "The slab's two sides differ, so its energy and stress are their means, and any pair of numbers is in the order of the terminations.", "The slab is bare and stoichiometric. A learned potential (PET-OMat) chose its cut and starting positions, from which r²SCAN relaxed it, with its middle held. A reconstruction may have been missed, and no other thickness was tried.", "The remaining notes are on the crystal's structure and ground state.", "Dy is calculated as trivalent, with its 4f electrons held in the core, so their moment and levels are left out. Its PAW file is pslibrary's, regenerated with an added f projector that was set by agreement with VASP."], "structure": {"cell": {"a": 9.131, "b": 11.492, "c": 3.658}, "sites": [["Dy", "4g", 0.0561, 0.1272, 0], ["Dy", "4g", 0.1771, 0.414, 0], ["Ru", "4g", 0.1378, 0.6788, 0], ["B", "4h", 0.0159, 0.2871, 0.5], ["B", "4h", 0.0539, 0.5674, 0.5], ["B", "4h", 0.1116, 0.9692, 0.5], ["B", "4h", 0.1323, 0.8143, 0.5], ["B", "4h", 0.2096, 0.2332, 0.5], ["B", "4h", 0.2472, 0.5801, 0.5]], "relaxed_in": "r²SCAN", "starting_structure": "a calculated one from the Materials Project", "slab": {"atoms": 72, "thickness_A": 18.3, "surface_cell": {"a": 3.66, "b": 11.49, "gamma": 90.0}}}, "values": {"mean_surface_energy_J_per_m2": 2.86, "work_function_eV": [3.11, 4.74], "mean_tensile_surface_stress_averaged_over_directions_N_per_m": 1.8, "outer_atoms_move_out_from_slab_middle_A": [{"Dy": 0.15}, {"B": -0.43}]}, "ground_state": {"method": "r²SCAN", "program": "our DFT code", "energy_above_hull_meV_per_atom": 0, "magnetic_order_without_4f_moments": "none"}, "run_times": {"this_property": ["The learned potential PET-OMat, first guess at the structure, which DFT may not use (36 atoms): 13 s on 4 vCPUs (AMD EPYC).", "The learned potential PET-OMat, screening and relaxations of candidate slabs, 4 runs: from 62 s (at most 112 atoms, 1 face) to 6.2 min (at most 200 atoms, 7 faces) on 16 vCPUs, summing to 14 min.", "Our DFT code, r²SCAN relaxation in a fixed cell, 3 runs (cell with vacuum): from 75 s (36 atoms, 40 k-points, 7 steps) to 4.5 min (180 atoms, 8 k-points, 7 steps) on 16 vCPUs, summing to 7.1 min.", "Our DFT code, r²SCAN single point, 6 runs: from 30 s (36 atoms, 540 k-points) to 4.7 min (180 atoms, 18 k-points, cell with vacuum) on 16 vCPUs, summing to 16 min.", "Together these used 9.8 vCPU-hours.", "These runs were for 3 cuts of its faces together."]}}